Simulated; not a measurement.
{"formula": "Zn2SbBr", "space_group": "I-42d", "property": "Bader charges", "method": {"name": "r²SCAN+rVV10, with Bader's analysis of the density", "program": "our DFT code", "known_error": "In our tests on over 100 crystals, our DFT code's and VASP's mean charges of an element differed by 0.01 e in the median, and by about 0.3 e at most, in perchlorates, where our DFT code's match a calculation with all the electrons."}, "notes": ["A Bader charge is not an oxidation state: in a salt it's usually smaller, and in an alloy it also counts how the atoms share the space.", "Our own script averages the atoms' charges, and gives any maximum of the density on a bond between two like atoms of a non-metal or metalloid to those atoms.", "The values leave out spin–orbit coupling.", "The remaining notes are on the crystal's structure and ground state.", "The gap in r²SCAN+rVV10 is typically 20 to 30% too narrow, by our tests."], "structure": {"cell": {"a": 5.954, "c": 12.539}, "sites": [["Zn", "8d", 0.2245, 0.25, 0.125], ["Sb", "4a", 0, 0, 0], ["Br", "4b", 0, 0, 0.5]], "relaxed_in": "r²SCAN+rVV10", "starting_structure": "a calculated one from the Alexandria database"}, "values": {"mean_charges_e": {"Zn": 0.53, "Sb": -0.46, "Br": -0.6}, "mean_basin_volumes_Å3": {"Zn": 18.8, "Sb": 38.4, "Br": 35.1}}, "ground_state": {"method": "r²SCAN+rVV10", "program": "our DFT code", "energy_above_hull_meV_per_atom": 77, "magnetic_order": "none"}, "run_times": {"this_property": ["Our DFT code, r²SCAN+rVV10 single point with Bader charges (8 atoms, 200 k-points): 44 s on 4 vCPUs (Intel Xeon)."]}}